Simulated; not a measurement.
{"formula": "Ba7Br2Cl12", "space_group": "P-6", "property": "refractive index and optical absorption", "method": {"name": "r²SCAN+rVV10 by independent particles, moved to HSE06's gap, without excitons, local fields, phonons or spin–orbit coupling", "program": "dft", "known_error": "In our tests on 54 crystals with direct gaps over 1.2 eV, it missed the refractive index measured below the gap by 3% on average, while Abbe numbers were about a quarter too high, and absorption near the edge was often only half the measured."}, "notes": ["The onsets rest on HSE06's gap, which is too narrow in such halides, and leave out excitons, which lower a real edge and so take back part of that error. In our tests on five, that gap lay from 1.5 eV under the measured edge of absorption to 0.3 above it.", "The remaining notes are on the crystal's structure and ground state.", "The gap of a halide in r²SCAN+rVV10 is typically 25 to 35% too narrow, by our tests."], "caution": "Some of these results are doubtful; see the notes after them.", "values": {"refractive_index_at_long_wavelengths": 1.78, "electronic_permittivity": 3.18, "refractive_index_at_589_nm": 1.81, "refractive_index_at_589_nm_by_polarisation": {"across c": 1.81, "along c": 1.8}, "birefringence_at_long_wavelengths": 0.01, "birefringence_at_589_nm": 0.01, "abbe_number": 42, "onset_of_direct_absorption_at_1_per_μm_eV": 6.26, "onset_above_band_gap_eV": 0.34, "onset_of_direct_absorption_at_10_per_μm_eV": 6.76, "direct_absorption_at_589_nm_per_μm": 0, "efficiency_of_an_ideal_solar_cell_0.5_μm_thick_by_direct_absorption_percent": 0.0}, "structure": {"cell": {"a": 12.467, "c": 4.704}, "sites": [["Ba", "1a", 0, 0, 0], ["Ba", "3j", 0.4161, 0.1241, 0], ["Ba", "3k", 0.1272, 0.7118, 0.5], ["Br", "1c", "1/3", "2/3", 0], ["Br", "1f", "2/3", "1/3", 0.5], ["Cl", "3j", 0.1165, 0.2785, 0], ["Cl", "3j", 0.4335, 0.3753, 0], ["Cl", "3k", 0.0487, 0.437, 0.5], ["Cl", "3k", 0.2217, 0.127, 0.5]], "relaxed_in": "r²SCAN+rVV10", "starting_structure": "a calculated one from the Alexandria database"}, "ground_state": {"method": "r²SCAN+rVV10", "program": "dft", "energy_above_hull_meV_per_atom": 28, "magnetic_order": "none"}, "notes_on_the_results": {"notes": ["Every transition is moved up by 0.77 eV, which makes the least direct gap 5.92 eV, as in HSE06. That is also its band gap.", "The transition across r²SCAN+rVV10's least direct gap, at Γ, is weak: its Kane energy 2|p|²/m is 0.32 eV, as a mean over polarisations (0.48 across c and 0.00 along c). That is summed over the 2 transitions within about 0.03 eV of the lowest. The first transition at that point whose mean Kane energy is 1 eV or more lies 0.47 eV higher.", "Direct absorption that is under 1 per μm, but can still matter in a thick piece, begins at the least direct gap of 5.92 eV.", "Some polarisation reaches 1 per μm at 6.24 eV, and at 6.32 eV all of them do, a spread of 0.08 eV. By axis, it is first reached at 6.32 eV across c and 6.24 eV along c.", "Up to 13 eV, the mean ε₂, smoothed by 0.1 eV, has peaks of 6.1 at 8.7 eV and 3.1 at 11.4 eV.", "Spin–orbit coupling, which is left out, narrows the least direct gap by 0.13 eV, and may move the onsets by as much."]}, "run_times": {"this_property": ["HSE06 single point with band energies (21 atoms, 16 k-points, bands at 2 k-points): 70 s on 16 vCPUs (Intel Xeon).", "r²SCAN+rVV10 single point with independent-particle optics (21 atoms, 54 k-points, 230 bands, k·p interpolation between the k-points): 3.1 min on 4 vCPUs (Intel Xeon).", "r²SCAN+rVV10 single point with independent-particle optics (21 atoms, 54 k-points, 1 k-point for the optics, 96 empty bands): 42 s on 16 vCPUs (Intel Xeon).", "Together these used 42 vCPU-minutes."]}}